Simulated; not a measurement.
{"formula": "Fe6Ga5", "space_group": "C2/m", "property": "orbital make-up of the electronic states", "method": {"name": "r²SCAN, with Löwdin's projections of the states", "program": "our DFT code", "known_error": "In our tests on 61 crystals, our DFT code and VASP agreed within 0.05 eV on a centre and 1 point on a share nine times in ten, but another choice of orbitals often changes a share by 10 to 60% of itself, and typically moves a centre by 0.1 eV, or by 0.3 for an early metal's d and 0.7 for a metal's p."}, "notes": ["Our DFT code projects the states on free atoms' orbitals, made orthogonal by Löwdin's method, and our own script averages over energy, so counts and shares are approximate.", "A shell's centre is the mean energy of the middle 80% of its filled states, over all its element's atoms, and its marks are the means around their 10% and 90% points. Its count includes its share of the bonds, so a formally empty shell has one too.", "Energies are from the Fermi level, and states are counted down to −12 eV, or −17 for Ga 4s and Ga 4p. A shell may have gaps between its marks, so its centre is a mean and needn't be a level. Weight in a distant band can pull a mark far out, and the centre too.", "Densities of states are of both spins, and are converged to about 5%, except beside narrow peaks and in dips. Those at the Fermi level are averaged over about 0.1 eV, so beside a steep edge they take in its tail.", "The rest of the states lies in shells that aren't named, such as most elements' outer s, or in no orbital, as between the atoms. Most metals' empty p shells aren't projected on, so their neighbours' counts and shares take in part of that weight.", "The remaining notes are on the crystal's structure and ground state.", "r²SCAN puts the magnetic metals Cr, Fe and Co too low in energy beside many of their compounds, so one that has been made can seem unstable, most of all where that element is among its competing phases.", "r²SCAN can give a metal moments that are too large, or that the real one lacks, and can choose the wrong order."], "structure": {"cell": {"a": 10.064, "b": 7.869, "c": 7.645, "beta": 107.19}, "sites": [["Fe", "4e", 0.25, 0.25, 0], ["Fe", "4g", 0, 0.207, 0], ["Fe", "4i", 0.1086, 0, 0.811], ["Fe", "4i", 0.3678, 0, 0.494], ["Fe", "8j", 0.2241, 0.2756, 0.3297], ["Ga", "4i", 0.1181, 0, 0.472], ["Ga", "4i", 0.1879, 0, 0.1612], ["Ga", "4i", 0.3745, 0, 0.9059], ["Ga", "8j", 0.0383, 0.3024, 0.7048]], "relaxed_in": "r²SCAN", "starting_structure": "a calculated one from the Materials Project"}, "values": {"filled_shells": {"Fe 3d": {"electrons_per_atom": 6.7, "centre_eV": -2.78, "lower_mark_eV": -4.7, "upper_mark_eV": -0.9}, "Ga 4s": {"electrons_per_atom": 1.2, "centre_eV": -7.06, "lower_mark_eV": -10.3, "upper_mark_eV": -2.6}, "Ga 4p": {"electrons_per_atom": 2.4, "centre_eV": -4.0, "lower_mark_eV": -8.5, "upper_mark_eV": -1.0}}, "states_at_the_fermi_level_per_eV_per_atom": 0.41, "mean_states_per_eV_per_atom_in_ranges_from_the_fermi_level": {"−1.5 to 0 eV": 0.63, "−0.3 to 0 eV": 0.4, "0 to 0.3 eV": 0.46, "0 to 1.5 eV": 0.68}, "shares_at_the_fermi_level_percent": {"Fe 3d": 72, "Ga 4p": 19, "Ga 4s": 4, "the rest": 5}, "states_at_the_fermi_level_per_eV_per_atom_of_its_element": {"Fe 3d": 0.54, "Ga 4s": 0.036, "Ga 4p": 0.17}}, "ground_state": {"method": "r²SCAN", "program": "our DFT code", "energy_above_hull_meV_per_atom": 10, "magnetic_order": "ferromagnetic"}, "notes_on_the_results": {"notes": ["Within 1.5 eV of the Fermi level the density of states, per eV and atom and averaged over about 0.1 eV, is highest (1.15) at the upper end of that range. Within 1.5 eV of the Fermi level it is lowest (0.39) at −0.10 eV."]}, "run_times": {"this_property": ["Our DFT code, r²SCAN single point with density of states (22 atoms, 180 k-points, 1,089-point k-mesh for the density of states, spin-polarised): 14 min on 16 vCPUs (Intel Xeon)."]}}